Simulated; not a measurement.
{"formula": "TiIBr2", "space_group": "Amm2", "property": "a calculation that gave no result", "of": {"calculation": "magnetocrystalline anisotropy", "settings": {"functional": "r2SCAN", "self-consistent": false}}, "method": {"name": "magnetocrystalline anisotropy, for the crystal as relaxed in r²SCAN+U+rVV10 (U = 1.4 eV on Ti)", "program": "dft"}, "notes": ["The remaining notes are on the crystal's structure and ground state.", "In our tests on five chlorides and bromides, the gap in r²SCAN with a U was up to 1.5 eV too narrow.", "r²SCAN+U+rVV10 can choose the wrong magnetic order, or give one to a crystal that really has none.", "A U can give moments to a compound with one d electron that really has none, as it does the metal SrVO₃, and VO₂, whose ions really pair."], "structure": {"cell": {"a": 6.319, "b": 12.091, "c": 6.739}, "sites": [["Ti", "4c", 0.2545, 0, 0], ["I", "4d", 0, 0.1627, 0.1741], ["Br", "2a", 0, 0, 0.6981], ["Br", "2b", 0.5, 0, 0.3067], ["Br", "4e", 0.5, 0.1478, 0.8402]], "relaxed_in": "r²SCAN+U+rVV10 (U = 1.4 eV on Ti)", "starting_structure": "a calculated one from the Open Quantum Materials Database"}, "ground_state": {"method": "r²SCAN+U+rVV10", "program": "dft", "energy_above_hull_meV_per_atom": 25, "magnetic_order": "antiferromagnetic"}, "notes_on_the_results": {"notes": ["The anisotropy is not settled, since the spins' response to spin–orbit coupling could not be solved in second variation. Self-consistent runs, which don't need that response, weren't made."]}, "run_times": {"this_calculation": ["r²SCAN single point with force-theorem magnetic anisotropy, stopped by an error (16 atoms, 18 k-points, spin-polarised): 3.2 min on 16 vCPUs (Intel Xeon).", "r²SCAN single point, 2 runs (16 atoms, spin-polarised): 76 s (18 k-points) and 97 s (32 k-points) on 4 vCPUs (Intel Xeon).", "pymatgen, Ewald sums of magnetic dipoles: 1 s on 4 vCPUs (AMD EPYC).", "Together these used 63 vCPU-minutes."]}}